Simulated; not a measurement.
{"formula": "SmCo2In", "space_group": "Pmma", "property": "Raman spectrum", "method": {"name": "harmonic modes at Γ, from force constants by displacements in r²SCAN", "program": "Our DFT code, with our own scripts for the modes and their symmetries", "known_error": "In our tests on 8 metals, half of 23 measured Raman lines were met within 2.1%, but three were 13 to 15% off; none of those crystals had an imaginary mode at Γ."}, "notes": ["The lines' areas aren't calculated.", "Scattering by magnons is left out.", "A negative frequency is an imaginary one.", "The k-points can move a metal's low modes far: in our tests a denser mesh raised one by half in one metal, and made a large imaginary one real in another.", "Wavevectors q are in the reciprocal axes of the conventional cell.", "Our tests of these vibrations against measurement had no crystal with a partly filled 4f shell in the core.", "The remaining notes are on the crystal's structure and ground state.", "Sm is calculated as trivalent, with its 4f electrons held in the core, so their moment and levels are left out. Its PAW file is pslibrary's, regenerated with an added f projector that was set by agreement with VASP.", "r²SCAN puts the magnetic metals Cr, Fe and Co too low in energy beside many of their compounds, so one that has been made can seem unstable, most of all where that element is among its competing phases.", "r²SCAN can give a metal moments that are too large, or that the real one lacks, and can choose the wrong order."], "caution": "Some of these results are doubtful; see the notes after them.", "structure": {"cell": {"a": 5.05, "b": 4.01, "c": 7.398}, "sites": [["Sm", "2e", 0.25, 0, 0.2942], ["Co", "2b", 0, 0.5, 0], ["Co", "2e", 0.25, 0, 0.9221], ["In", "2f", 0.25, 0.5, 0.656]], "relaxed_in": "r²SCAN", "starting_structure": "a calculated one from the Materials Project"}, "values": {"lines_allowed_by_symmetry": 9, "strongest_line_cm-1": null, "strongest_line_percent_of_area": null, "strongest_line_efficiency_1e-9_per_cm_per_sr": null, "total_efficiency_1e-9_per_cm_per_sr": null, "lines": [{"frequency_cm-1": -61, "symmetry": "B2g", "kinetic_energy_and_motion": "Co 49%, Sm 40%"}, {"frequency_cm-1": 68, "symmetry": "B3g", "kinetic_energy_and_motion": "Sm 78%, In 21%"}, {"frequency_cm-1": 85, "symmetry": "Ag", "kinetic_energy_and_motion": "In 56%, Sm 37%"}, {"frequency_cm-1": 97, "symmetry": "B2g", "kinetic_energy_and_motion": "In 57%, Co 36%"}, {"frequency_cm-1": 112, "symmetry": "B3g", "kinetic_energy_and_motion": "In 77%, Sm 21%"}, {"frequency_cm-1": 139, "symmetry": "Ag", "kinetic_energy_and_motion": "Sm 63%, In 36%"}, {"frequency_cm-1": 166, "symmetry": "B2g", "kinetic_energy_and_motion": "Sm 53%, In 32%"}, {"frequency_cm-1": 187, "symmetry": "Ag", "kinetic_energy_and_motion": "Co 91%"}, {"frequency_cm-1": 208, "symmetry": "B3g", "kinetic_energy_and_motion": "Co 98%"}], "optical_modes_by_where_symmetry_allows_them": {"Raman": "3Ag + 3B2g + 3B3g", "infrared": "4B1u + 3B2u + 4B3u", "neither Raman nor infrared": "Au"}}, "ground_state": {"method": "r²SCAN", "program": "our DFT code", "energy_above_hull_meV_per_atom": 43, "magnetic_order_without_4f_moments": "antiferromagnetic", "kind_of_order_is_decided_in_this_method": false}, "notes_on_the_results": {"notes": ["In r²SCAN the crystal has no gap, so any laser would be in resonance.", "An imaginary frequency means that in r²SCAN the crystal would distort along that vibration. Moving the atoms along the vibration at 61i cm⁻¹ would lower the space group to P2/m.", "Its harmonic spectrum, by frozen waves, has a mode of 89i cm⁻¹ at q = (0, 1/2, 1/2), so the crystal may distort at 0 K, and all of this is for the undistorted structure. r²SCAN can invent an imaginary mode in a magnetic metal: in our test it gave a stable ferromagnet (hcp Co) a large one, in two programs.", "The remaining notes are on the crystal's structure and ground state.", "The magnetic order is undecided, since the lowest states are too close to rank with confidence."]}, "run_times": {"this_property": ["Our DFT code, r²SCAN finite-difference Γ-point phonons with their ground state (16 atoms, 324 k-points, spin-polarised): 93 min on 16 vCPUs (Intel Xeon)."]}}